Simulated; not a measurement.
{"formula": "KZn2(BO3)Cl2", "space_group": "R32", "property": "point defect", "of": {"defect": "Ba on K's site"}, "method": {"name": "r²SCAN supercell at one k-point, searched from several starting structures in PBEsol, corrected for its size, and set against HSE06's band edges", "program": "VASP 6.6.1, with our DFT code for the band edges and the permittivity, and pydefect 0.10.1 for the correction"}, "notes": ["Charges from +1 to −1 were calculated, in a supercell of 54 atoms whose images lie 9.9 Å apart. There, at one mean-value k-point, away from Γ, VASP relaxed nine defect structures with PBEsol, and then, with r²SCAN, the best at each charge that the defect held. A relaxation stops, often at its first step in the second functional, once it is predicted to gain under 4 meV more in the first or 8 meV in the second, and that gain is counted. One that runs out of steps may have up to 50 meV left. The size correction (after Kumagai and Oba) uses a static permittivity of 4.6 to 5.6 by axis.", "Only the nearest neighbours are listed, so longer bonds may be left out.", "The remaining notes are on the crystal's structure and ground state.", "The gap in r²SCAN is typically 20 to 30% too narrow, by our tests."], "caution": "Some of these results are doubtful; see the notes after them.", "values": {"stable_charges": null, "transition_levels": null, "formation_energy_with_fermi_level_at_valence_band_top_eV": null, "formation_energy_with_fermi_level_in_mid_gap_eV": null}, "structure": {"cell": {"a": 4.948, "c": 26.383}, "sites": [["K", "3a", 0, 0, 0], ["Zn", "6c", 0, 0, 0.1944], ["B", "3b", 0, 0, 0.5], ["O", "9e", 0.2774, 0, 0.5], ["Cl", "6c", 0, 0, 0.2798]], "relaxed_in": "r²SCAN", "starting_structure": "a calculated one from the Materials Project"}, "ground_state": {"method": "r²SCAN", "program": "our DFT code", "energy_above_hull_meV_per_atom": 0, "magnetic_order": "none"}, "notes_on_the_results": {"notes": ["The band edges are HSE06's, by our DFT code, 5.6 eV apart. Aligned by the mean electrostatic potential, HSE06's valence-band top lies 0.91 eV below r²SCAN's, and its conduction-band bottom 0.34 eV above r²SCAN's, whose gap is 4.34 eV with the supercell's settings. Unless it is said below, a deep level stays put while those edges move, so its depth changes by that edge's shift.", "The defect's levels aren't settled, since at a charge of −1 the whole cell rearranged. Started from the same rearrangement, the perfect supercell gains nothing that matters in PBEsol, so the rearrangement is the defect's own, and reaches too far for this cell.", "The study goes on without counting those runs of the defect, so none of the numbers below is settled. That leaves no calculated state at a charge of −1, though one there may be stable. It may lie far lower, so any formation energy below may be far too high, and any charge beyond those that were calculated is a guess. As the Fermi level rises through the gap, the defect's charge goes from +1 to 0. (+1/0) lies 4.58 eV above the valence-band top and 1.01 eV below the conduction-band bottom: its electron traps itself on a single Zn (one with 1 Cl and 3 O neighbours). That comes from the closed shell's own orbital, counted from the band edge, which avoids the self-interaction that spreads such a carrier. This level moves with that edge, so HSE06's shift is no part of its depth.", "At a charge of +1, it has 6 Cl at 3.12 Å, where K had 6 Cl at 3.19 Å. At a charge of 0 the defect has the trapped electron. 45% of its orbital is on one Zn, with 16% on one Cl, 12% on one O and 7% on one Ba nearby. The Zn's 3 bonds to O, of 1.93 Å, lengthen by between 0.10 and 0.19 Å, and its bond to Cl, of 2.30 Å, lengthens by 0.33 Å. The Zn moves 0.49 Å relative to those neighbours.", "Formation energy, not settled: 0.05 eV with the Fermi level in mid-gap (−2.75 eV at the valence-band top and 1.83 eV at the conduction-band bottom), under the conditions of growth that favour the defect most, with chemical potentials, counted from the elements at 0 K, of −4.18 eV for Ba and −2.14 eV for K, in equilibrium with elemental Zn, solid ZnO from the Materials Project, solid Zn₄B₆O₁₃ from the Materials Project and solid BaCl₂ from the Materials Project. Where the energy is below zero, the defect would form until it had moved the Fermi level.", "At a charge of 0 the defect can capture a hole from the valence-band top, which frees 4.58 eV. Its luminescence isn't settled, since its levels aren't, so these numbers are only for information. The atoms then move, by 11.2 amu^½ Å in mass-weighted distance, and give 2.21 eV to phonons, so the emission peaks at 2.36 eV. Of that relaxation, 0.39 eV is the correction for the cell's size, mostly for the ions' polarisation beyond it. The motion and its forces are only those within the cell. By the forces that set off that motion, the phonons' mean energy is 37 meV, and so the Huang–Rhys factor is 60. That makes the band 0.67 eV wide at half its height in the cold, and 0.86 eV at 300 K. The two states' parabolas cross 0.63 eV up, which is the classical barrier to capture without light. Any error in HSE06's gap passes into these energies.", "At a charge of −1 at least one starting structure didn't settle, or rearranged the whole cell, and is left out. At a charge of −1 the extra electrons spread widely from each of the search's usual starting structures that settled in PBEsol, whose conduction band lies too low. So three distorted starting structures were relaxed again at a k-point where that band lies 0.79 eV higher. The lowest structure that kept those electrons localised is the best at that charge back at the usual k-point, but its distortion reaches too far for this cell. A DX centre isn't ruled out.", "These further numbers aren't settled. A state at a charge of −1 isn't counted, since the whole cell rearranged. If it is counted, then by r²SCAN's own states, at +1 and −1, without the trapped one, (+1/−1) lies 0.66 eV below the conduction-band bottom."], "on_the_method": {"known_error": "Twenty donors' levels were 0.15 eV from measured ones on average, but the seven deeper than 0.1 eV were 0.4 off and the worst 1.4; formation energies were 0.5 eV off for Schottky and Frenkel pairs, nearly all in halides, and a like calculation of neutral oxygen vacancies was 0.8 eV off."}}, "run_times": {"this_property": ["Our DFT code, r²SCAN single point (9 atoms, 50 k-points): 5 s on 4 vCPUs (AMD EPYC).", "Our DFT code, HSE06 single point with band energies (9 atoms, 32 k-points, bands at 1 k-point): 23 s on 16 vCPUs (AMD EPYC).", "Our DFT code, r²SCAN single point with band energies (9 atoms, 108 k-points, bands at 4 k-points): 5 s on 4 vCPUs (AMD EPYC).", "Our DFT code, r²SCAN DFPT Γ-point phonons, permittivity and Born charges with their ground state (9 atoms, 50 k-points, further k-points of its own for the field's response): 16 s on 16 vCPUs (AMD EPYC).", "pydefect, finite-size charge corrections, 14 runs: 2 to 4 s each on 4 vCPUs (AMD EPYC), summing to 43 s.", "Its runs, timed or not, include those on the perfect crystal, and any on an element, but not those behind its hull of competing phases."]}}